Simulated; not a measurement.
{"title": "A matched pair for the selective deposition of Ru: Ru(dmpd)₂, with no inhibitor, on W(110) and on SiO₂", "precursor": "Ru(dmpd)₂ [bis(2,4-dimethylpentadienyl)ruthenium]", "co-reactant": "H₂ [hydrogen]", "series": ["Selective deposition: Ru(dmpd)₂ [bis(2,4-dimethylpentadienyl)ruthenium], with no inhibitor, on two surfaces. The first is each member in turn, and the second is amorphous SiO₂ with 4.1 OH per nm²", "Selective deposition: each precursor, with no inhibitor, on two surfaces. The first is bare W(110), and the second is amorphous SiO₂ with 4.1 OH per nm²"], "method": "Plane-wave PAW DFT, on periodic slabs. Learned potentials quenched any glass and proposed the poses and paths, and r²SCAN+rVV10 refined the lowest, so it gives the structures, bond lengths and charges. The other functionals' energies are single points on those structures, with hybrids only where the slab has a gap. A lower pose or path may exist, and only a few sorts of first reaction were searched.", "known_errors": "Such calculations failed our test of whether they predict a measured selectivity. A kinetic rule, which we fixed beforehand, turned their energies into a call of growth on one surface, on the other, or with no selectivity. It was right for 22 of 50 published cases (44%), where always saying “no selectivity” is right for 25. Of the 25 selective cases it got 6 and had 3 backwards, and it called 9 of the other 25 selective. Where all the functionals agreed it was right for 19 of 38. On 24 further cases it got 11, as does that same guess. This tests the slabs, the energies and that rule together, and says nothing of any one energy's accuracy. The simpler comparisons of rates that are given here weren't tested themselves, and neither they nor the methods' agreement should be read as a forecast of whether or where a film grows. Each surface is one small, ideal patch, which is taken to stay as it is. A rate is that of the most reactive site that was found, however scarce, so a face with few such sites can seem as reactive as one with many. Steps, grain boundaries, dirt, later reactions, the precursor's decomposition in the gas and the growth of nuclei are left out, so a ratio of first steps' rates isn't a film's selectivity. This method's transition states missed our check against measurements: r²SCAN+rVV10 put 18 of 19, mostly of small molecules on silicon and metals, lower against the gas than experiments do, and was off by 0.38 eV on average (76% of their mean size, or 3.7 decades in a rate at 250 °C), and rev-vdW-DF2 by 0.30 eV (59%). A second check judged r²SCAN+rVV10's mean errors by pass marks that we fixed beforehand. Its measurements are mostly of small molecules, and its desorptions mostly of weakly bound ones, near 200 K. The 55 free-energy barriers to desorption from metals were 22% off, mostly too high, which passes, but is no better than guessing one value for all (rev-vdW-DF2 was 30% off, mostly too low, and misses). Without Au and Ag r²SCAN+rVV10's error is 32%, which would miss. The 31 on bare oxides and graphite were 18% off, which passes (rev-vdW-DF2 was 29% off, and misses). The 20 prefactors of desorption were 1.5 decades off, mostly too high, which only just passes, but is no better than guessing one value for all. The 16 free-energy barriers to a first reaction on metals were 26% off, mostly too low, which misses (rev-vdW-DF2 was 26% off, mostly too low, and misses). The 14 free-energy barriers to a layer's decomposition on metals were 51% off, mostly too high, which misses, and is no better than guessing one value for all (rev-vdW-DF2 was 50% off, and misses). The worst was four times too high, in a perfect layer that left its fragments no free site, and 3 more layers gave no value. The 10 chances that a precursor reacts at a collision were 4.2 decades off, too high in 8, which misses, and is no better than guessing one value for all (rev-vdW-DF2 was 4.0 decades off, too high in 8, and misses). About half of those references are our estimates from the dose that saturates a face, whereas the calculation is for its best site. The 12 chances that H₂ or CH₄ reacts at a collision with a metal were 1.6 decades off, too high in 12, which passes (rev-vdW-DF2 was 1.0 decades off, too high in 10, and passes). The 43 full layers' densities were 27% off, which misses. On metals the outcome was right for 42 of 43 molecules that react on heating, and 18 of 27 that leave whole, which misses. Another 5 of its slowest cases hadn't ended. No rate was checked for a precursor of Mo, Ru or Hf, on a native oxide, or for any precursor on a layer. The SiO₂ slab isn't in its lowest form. The values here count from the slab as it was prepared, unless they say otherwise.", "definitions": "Energies are electronic ones, in eV, with no zero-point term. A binding energy, a top and a reaction energy count from the surface and the molecule apart, and are negative where they lie lower. A reaction's top is its highest saddle, or what stands in for one, and its products may lie higher still. Its barrier is that top above the whole molecule's bound state, as it's given. No barrier was searched between that state and the gas or a path's start, so the desorption barrier is taken as the binding's size. A reaction's values are those of the site where its path was followed, and its product may lie lower at another. A table of the fastest reaction's rates takes each method's own fastest at each temperature. A star marks what is bound to the surface, and ·H a molecule or ligand that has taken up a hydrogen.", "rates": {"about": "Rates are by transition-state theory, from each named method's energies on r²SCAN+rVV10's structures, with a value for each temperature. The spread is the range of the methods' logarithms. rev-vdW-DF2 and optB88-vdW are close kin, so their agreement shows little. Gases are ideal, with their translation, rigid rotation, symmetry number and spin. Calculated vibrations are r²SCAN+rVV10's harmonic ones, of the whole molecule and of the surface's light atoms that it engages. A small imaginary one counts as real, and any under 50 cm⁻¹ is raised to that. Estimated vibrations come from a rule of ours, which turns a gas's rigid motions into soft vibrations and is fitted to calculated ones, so their prefactors are only typical ones. On 919 calculated states, most of them outside that fit, it misses the free energy's thermal part by 12% on average (about 13-fold in a rate at 280 °C), and by far more with bulky ligands, so it's shifted to match a like calculated state where there is one. Every site is taken to cover 0.2 nm², to match the calculated one, to ignore its neighbours and to trap each molecule that strikes it while it's empty. Desorption follows from that by detailed balance. “At once” marks a constant over kT/h, about 10¹³ s⁻¹, where this theory fails and no spread is given. A reaction's rate is how fast an unreacted site is converted for good, if that were its only reaction. A product can fall back until its by-product leaves, or until a further step uses it up, which is assumed to take a second. Only the time that a site spends unreacted is counted, so a rate can exceed that step's. An H atom that splits off an arriving molecule on a metal is assumed not to return. The rate includes the wait for a molecule, so it can't exceed the collisions, and methods that all reach that limit may still differ on the barrier. Tunnelling, other conformers and a weakly bound molecule's free gliding are left out, so the spread isn't the whole error. These are single steps on an ideal face, and not rates of growth.", "celsius": [150, 250, 350], "pressures_Pa": {"precursor": 10, "co-reactant": 100}}, "surfaces": {"W(110)": {"is": "bare W(110)", "work_function_eV": {"r²SCAN+rVV10": 4.99}}, "SiO₂": {"is": "amorphous SiO₂ with 4.1 OH per nm²", "note": "This is one patch of 1.5 nm² of one glass, whose sites differ from each other and from other patches'. It has strained small rings, and hollows about 5 Å deep.", "slab's_band_edges_from_the_vacuum_eV": {"r²SCAN+rVV10": {"highest_filled": -8.15, "lowest_empty": -1.93}, "HSE06-D3(BJ)": {"highest_filled": -9.09, "lowest_empty": -1.75}}}}, "precursor_on_the_clean_surfaces": {"W(110)": {"cell": "1.13 nm², 64 atoms before the gas, 3×3 k-points and 510 eV", "doubts": ["Some of these results are doubtful; see the notes after them."], "whole_molecule": {"held_by": "4 bonds between its Ru and the face's W, 13 bonds between its C and the face's W and 1 bond between its H and the face's W", "shortest_distances_Å": {"its Ru to the face's W": 2.53, "its C to the face's W": 2.17, "its H to the face's W": 1.95}, "its_most_stretched_bond": "Ru–C, by 84%", "bader_charge_of_the_bound_molecule_e": -2.98, "binding_energy_eV": {"r²SCAN+rVV10": -5.36, "rev-vdW-DF2": -4.59, "optB88-vdW": -4.15, "spread": "1.21 eV (23%)"}, "vibrations": "calculated", "desorption": {"log10_prefactor_per_second_at_250_C": 19.1, "log10_rate_constant_per_second": {"r²SCAN+rVV10": [-48.5, -35.5, -26.8], "rev-vdW-DF2": [-39.3, -28.1, -20.6], "optB88-vdW": [-34.1, -23.9, -17.1], "spread": [14.4, 11.6, 9.7]}}}, "fastest_reaction_by_r²SCAN+rVV10_at_250_C": {"equation": "Ru(dmpd)₂ → C₁₄H₂₁Ru* + H*, by C–H scission", "doubts": ["Some of these results are doubtful; see the notes after them."], "sort": "scission of one of its C–H bonds", "lengths_at_its_top_Å": {"C–H, parting": 1.44}, "bader_charge_of_the_gas's_atoms_at_its_end_e": -3.86, "barrier_eV": {"r²SCAN+rVV10": 0.41, "rev-vdW-DF2": 0.44, "optB88-vdW": 0.5, "spread": "0.09 eV (22%)"}, "top_eV": {"r²SCAN+rVV10": -4.95, "rev-vdW-DF2": -4.15, "optB88-vdW": -3.65, "spread": "1.30 eV (26%)"}, "reaction_energy_eV": {"r²SCAN+rVV10": -6.05, "rev-vdW-DF2": -5.15, "optB88-vdW": -4.66, "spread": "1.39 eV (23%)"}, "vibrations": "calculated", "log10_prefactor_per_second_at_250_C": 12.7, "notes_on_the_results": {"doubts": ["On its path the molecule comes near its periodic image, so the values include that contact.", "Its reaction energy is that of a lower form of the product, to which no way was calculated."]}}, "other_reactions": [{"equation": "Ru(dmpd)₂ → Ru(dmpd)* + dmpd*", "doubts": ["Some of these results are doubtful; see the notes after them."], "r²SCAN+rVV10": {"reaction_energy_eV": -5.63}, "notes_on_the_results": {"doubts": ["No path was found.", "On its path the molecule comes near its periodic image, so the values include that contact."]}}], "notes_on_the_results": {"doubts": ["The bound molecule comes within 3.0 Å of its periodic image, so its energy includes that contact.", "The bound molecule has a bond far longer than in the gas (Ru–C, by 84%), so it's only loosely called whole. Its binding, and the barriers that count from it, are those of a molecule that has already opened or partly come apart."]}}, "SiO₂": {"cell": "1.45 nm², 101 atoms before the gas, 1×1 k-points and 540 eV", "whole_molecule": {"held_by": "no bond or hydrogen bond, going by distances", "shortest_distances_Å": {"its Ru to the face's H": 2.83}, "bader_charge_of_the_bound_molecule_e": 0.08, "binding_energy_eV": {"r²SCAN+rVV10": -1.28, "rev-vdW-DF2": -1.14, "optB88-vdW": -1.51, "HSE06-D3(BJ)": -1.37, "ωB97M-V": -1.39, "spread": "0.37 eV (29%)"}, "vibrations": "calculated", "desorption": {"log10_prefactor_per_second_at_250_C": 18.0, "log10_rate_constant_per_second": {"r²SCAN+rVV10": [4.3, 6.9, 8.7], "rev-vdW-DF2": [5.9, 8.2, 9.8], "optB88-vdW": [1.6, 4.7, 6.8], "HSE06-D3(BJ)": [3.2, 6.0, 7.9], "ωB97M-V": [2.9, 5.8, 7.8], "spread": [4.3, 3.5, 3.0]}}}, "fastest_reaction_by_r²SCAN+rVV10_at_250_C": {"equation": "O–H* + Ru(dmpd)₂ → O–Ru(dmpd)* + Hdmpd", "doubts": ["Its top is the highest structure on the lowest way through all that DFT's search calculated, and may be no true saddle.", "Some of these results are doubtful; see the notes after them."], "sort": "exchange of its dmpd with the face's O–H", "lengths_at_its_top_Å": {"O–H, parting": 1.35, "H–C, forming": 1.41, "Ru–O, forming": 3.38}, "barrier_eV": {"r²SCAN+rVV10": 0.69, "rev-vdW-DF2": 0.67, "optB88-vdW": 0.67, "HSE06-D3(BJ)": 0.81, "ωB97M-V": 0.9, "spread": "0.23 eV (33%)"}, "top_eV": {"r²SCAN+rVV10": -0.59, "rev-vdW-DF2": -0.47, "optB88-vdW": -0.84, "HSE06-D3(BJ)": -0.56, "ωB97M-V": -0.5, "spread": "0.37 eV (63%)"}, "reaction_energy_with_the_by_product_in_the_gas_eV": {"r²SCAN+rVV10": 0.94, "rev-vdW-DF2": 0.92, "optB88-vdW": 0.64, "HSE06-D3(BJ)": 0.78, "ωB97M-V": 0.88, "spread": "0.30 eV (32%)"}, "desorption_barrier_of_the_by_product_eV": {"r²SCAN+rVV10": 1.68, "rev-vdW-DF2": 1.51, "optB88-vdW": 1.65, "HSE06-D3(BJ)": 1.41, "ωB97M-V": 1.55, "spread": "0.27 eV (16%)"}, "vibrations": "calculated", "log10_prefactor_per_second_at_250_C": 12.4, "notes_on_the_results": {"doubts": ["An approximate top stands in for its transition state, so its rate is rough.", "Its rate has the by-product leave before the product takes its settled form. If the two go together, the reaction may last more readily than its rate says, by up to 1.1 decades in r²SCAN+rVV10 at 250 °C."]}}}}, "co_reactant_on_the_clean_surface": {"W(110)": {"cell": "1.13 nm², 64 atoms before the gas, 3×3 k-points and 510 eV", "doubts": ["Some of these results are doubtful; see the notes after them."], "whole_molecule": {"held_by": "2 bonds between its H and the face's W", "shortest_distances_Å": {"its H to the face's W": 1.87}, "its_most_stretched_bond": "H–H, by 21%", "bader_charge_of_the_bound_molecule_e": -0.18, "binding_energy_eV": {"r²SCAN+rVV10": -0.57, "rev-vdW-DF2": -0.42, "optB88-vdW": -0.35, "spread": "0.22 eV (39%)"}, "vibrations": "calculated", "desorption": {"log10_prefactor_per_second_at_250_C": 14.7, "log10_rate_constant_per_second": {"r²SCAN+rVV10": [8.5, 9.7, 10.5], "rev-vdW-DF2": [10.3, 11.1, 11.7], "optB88-vdW": [11.1, 11.8, 12.3], "spread": [2.6, 2.1, 1.8]}}}, "fastest_reaction_by_r²SCAN+rVV10_at_250_C": {"equation": "H₂ → H* + H*", "sort": "scission of its H–H bond", "lengths_at_its_top_Å": {"H–H, parting": 1.04}, "bader_charge_of_the_gas's_atoms_at_its_end_e": -0.98, "barrier_eV": {"r²SCAN+rVV10": 0.03, "rev-vdW-DF2": 0.04, "optB88-vdW": 0.05, "spread": "0.02 eV"}, "top_eV": {"r²SCAN+rVV10": -0.55, "rev-vdW-DF2": -0.38, "optB88-vdW": -0.3, "spread": "0.25 eV (45%)"}, "reaction_energy_eV": {"r²SCAN+rVV10": -1.77, "rev-vdW-DF2": -1.44, "optB88-vdW": -1.34, "spread": "0.43 eV (24%)"}, "vibrations": "calculated"}, "log10_rate_of_the_fastest_reaction_per_site_per_second": {"r²SCAN+rVV10": [6.3, 6.2, 6.2], "rev-vdW-DF2": [6.3, 6.2, 6.1], "optB88-vdW": [6.2, 6.2, 6.1], "spread": [0.1, 0.0, 0.1]}, "notes_on_the_results": {"doubts": ["The bound molecule has a bond far longer than in the gas (H–H, by 21%), so it's only loosely called whole."]}}}, "co_reactant_on_what_the_precursor_leaves_at_250_C": {"SiO₂": {"cell": "1.45 nm², 119 atoms before the gas, 1×1 k-points and 540 eV", "whole_molecule": {"held_by": "2 bonds between its H and the face's Ru", "shortest_distances_Å": {"its H to the face's Ru": 1.74}, "its_most_stretched_bond": "H–H, by 15%", "bader_charge_of_the_bound_molecule_e": -0.04, "binding_energy_eV": {"r²SCAN+rVV10": -0.6, "rev-vdW-DF2": -0.51, "optB88-vdW": -0.49, "HSE06-D3(BJ)": -0.58, "ωB97M-V": -0.62, "spread": "0.13 eV (22%)"}, "vibrations": "calculated", "desorption": {"log10_prefactor_per_second_at_250_C": 15.5, "log10_rate_constant_per_second": {"r²SCAN+rVV10": [9.6, 10.7, 11.5], "rev-vdW-DF2": [10.6, 11.5, 12.2], "optB88-vdW": [10.8, 11.7, 12.3], "HSE06-D3(BJ)": [9.9, 10.9, 11.7], "ωB97M-V": [9.4, 10.6, 11.4], "spread": [1.4, 1.1, 0.9]}}}, "fastest_reaction_by_r²SCAN+rVV10_at_250_C": {"equation": "Ru(dmpd)* + H₂ → RuH* + Hdmpd", "doubts": ["Some of these results are doubtful; see the notes after them."], "sort": "transfer of its hydrogen to the fragment's dmpd", "lengths_at_its_top_Å": {"H–H, parting": 1.56, "H–C, forming": 1.7, "Ru–H, forming": 1.62}, "barrier_eV": {"r²SCAN+rVV10": 0.36, "rev-vdW-DF2": 0.4, "optB88-vdW": 0.42, "HSE06-D3(BJ)": 0.39, "ωB97M-V": 0.42, "spread": "0.06 eV (17%)"}, "top_eV": {"r²SCAN+rVV10": -0.25, "rev-vdW-DF2": -0.12, "optB88-vdW": -0.07, "HSE06-D3(BJ)": -0.18, "ωB97M-V": -0.2, "spread": "0.18 eV (72%)"}, "reaction_energy_with_the_by_product_in_the_gas_eV": {"r²SCAN+rVV10": 2.47, "rev-vdW-DF2": 2.83, "optB88-vdW": 2.83, "HSE06-D3(BJ)": 2.21, "ωB97M-V": 2.01, "spread": "0.82 eV (33%)"}, "desorption_barrier_of_the_by_product_eV": {"r²SCAN+rVV10": 2.86, "rev-vdW-DF2": 3.07, "optB88-vdW": 3.05, "HSE06-D3(BJ)": 2.59, "ωB97M-V": 2.41, "spread": "0.66 eV (23%)"}, "vibrations": "calculated", "log10_prefactor_per_second_at_250_C": 13.2, "notes_on_the_results": {"doubts": ["By r²SCAN+rVV10 at 250 °C its product mostly falls back, so its rate rests on the assumed further step, and would be higher if that is quicker.", "The total spin changes on its way, and that crossing wasn't calculated."]}}, "log10_rate_of_the_fastest_reaction_per_site_per_second": {"r²SCAN+rVV10": [-6.2, -6.8, -7.3], "rev-vdW-DF2": [-8.1, -8.4, -8.6], "optB88-vdW": [-8.3, -8.6, -8.8], "HSE06-D3(BJ)": [-6.4, -7.0, -7.0], "ωB97M-V": [-6.1, -6.8, -5.5], "spread": [2.2, 1.8, 3.3]}, "other_reactions": [{"equation": "Ru(dmpd)* + H₂ → RuH(dmpd)* + H*, with that H on an atom that held the fragment", "r²SCAN+rVV10": {"top_eV": 0.13, "reaction_energy_eV": -0.13}, "notes_on_the_results": {"doubts": ["At 250 °C its product mostly falls back."]}}]}}, "comparison": {"about": "These are calculated steps on ideal slabs, and no forecast of whether or where a film grows, even where the methods agree. A rule that we built on such steps called 22 of 50 published cases of selective deposition rightly (44%), where always saying “no selectivity” gets 25. What follows comes from the same states as the rates above. The precursor's uptake is how often an empty site gains it for at least a second. Where the bound molecule stays that long, every collision is assumed to count, less any that a calculated saddle before that state turns back. Otherwise it's the collisions times the chance of its likeliest reaction that leaves its central atom there. It has a range where a product can fall back or carry that atom off, or where the whole molecule, if it ignored its neighbours, would fill most sites but leaves within a second, as the further step that uses that state up takes a second or no time. Where r²SCAN+rVV10 has a by-product leave within that second, its calculated exit is the further step, and gives no range.", "log10_of_the_precursor's_uptake_on_W(110)_over_that_on_SiO₂": {"r²SCAN+rVV10": [9.6, 7.4, 5.9], "rev-vdW-DF2": [9.4, 7.2, 5.8], "optB88-vdW": ["0.0 to 6.0", 4.5, 3.5], "spread": [9.6, 2.9, 2.4]}, "at_250_C": "By r²SCAN+rVV10, on W(110) the precursor binds by 5.4 eV and stays, and is assumed to be taken up at every collision, which is an upper limit, as any barrier on its way in is left out. On W(110) its bound state already has a bond far longer than in the gas, and so is partly reacted. On SiO₂ the precursor is taken up by reacting (O–H* + Ru(dmpd)₂ → O–Ru(dmpd)* + Hdmpd), at very roughly 10^-3 s⁻¹. On SiO₂ the top is approximate, so the rate is rough. On SiO₂ that reaction may have an easier way than the one that is given, so the rate may be too low. Its calculated uptake is at least tenfold faster on W(110) by all 3 methods."}, "run_times": {"about": "Measured hours of all the calculations that this pair draws on, most of which other records share. A card is a GPU.", "programs": ["dft", "dft", "PET-MAD-S 1.6.0", "dft-python", "simple-dftd3 1.7"], "r²SCAN+rVV10": {"core_hours": 1103.34, "card_hours": 0.18}, "rev-vdW-DF2": {"core_hours": 39.41}, "optB88-vdW": {"core_hours": 23.82}, "HSE06-D3(BJ)": {"core_hours": 15.56, "card_hours": 0.04}, "ωB97M-V": {"core_hours": 124.5, "card_hours": 0.11}, "searches, and other runs": {"core_hours": 232.14, "card_hours": 0.13}}}